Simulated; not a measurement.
{"formula": "Nb2FeCo3", "space_group": "P6_3/mmc", "property": "relaxed structure and formation energy", "method": {"name": "r²SCAN", "program": "dft", "known_error": "On magnetic metals in our tests, it missed measured formation enthalpies by 0.08 eV per atom and volumes by 2% on average. Its competing phases and elements may have used any of our builds. Put on one zero, their energies agreed within 0.13 meV per atom in nine of ten, but about one magnetic run in fifty ended in another state."}, "notes": ["A learned potential took the relaxation's first steps, and DFT finished it. No distortion of lower symmetry was looked for, except any that an order of spins or orbitals brings, so the crystal may be unstable against one.", "The hull is built from a list of measured and predicted phases of these elements, in the same method. Most of those were relaxed by a learned potential and then loosely by DFT, which in a few left the potential's cell as it was.", "In our tests the cohesive energies of 22 transition metals missed by 0.4 eV per atom on average, and a compound carries its elements' errors in proportion.", "The states at the Fermi level are averaged over about 0.1 eV.", "The formation energy is relative to bcc Nb, ferromagnetic bcc Fe and ferromagnetic fcc Co (lower in r²SCAN than its usual form).", "Our list of phases has no other structure of this formula, so none was compared.", "The relaxed crystal is itself among the listed phases, one from the Materials Project.", "r²SCAN puts the magnetic metals Cr, Fe and Co too low in energy beside many of their compounds, so one that has been made can seem unstable, most of all where that element is among its competing phases. In our tests, the formation energies of CoSb, Co₂P, Zr₂Co, HfCo₂, FeGe, FeSi and Cr₃Si lay about 0.1 to 0.2 eV per atom above measured ones, but those of Pt's alloys with Cr or Fe (CrPt₃, FePt, FePt₃ and Fe₃Pt) lay about as far below.", "r²SCAN can give a metal moments that are too large, or that the real one lacks, and can choose the wrong order."], "caution": "Some of these results are doubtful; see the notes after them.", "values": {"formation_energy_eV_per_atom": -0.072, "energy_above_hull_meV_per_atom": 86, "cohesive_energy_eV_per_atom": 5.36, "band_gap_eV": 0.0, "states_at_fermi_level_per_eV_per_atom": 1.11, "unenhanced_sommerfeld_coefficient_mJ_per_K2_per_mol_of_atoms": 2.61, "density_g_per_cm3": 8.82, "volume_Å3_per_atom": 13.13, "magnetic_order": "antiferromagnetic", "kind_of_order_is_decided_in_this_method": true, "net_moment_μB_per_formula_unit": 0.0, "dimensions_of_bonding": 3, "is_polar": false, "nearest_neighbours_Å": {"Fe–Co": 2.39, "Nb–Co": 2.7}, "neighbours": {"Nb": "9 Co (3 at 2.70 and 6 at 2.86 Å), 3 Fe at 2.85 Å and 4 Nb (3 at 2.94 and 1 at 2.97 Å)", "Fe": "6 Co at 2.39 Å and 6 Nb at 2.85 Å [icosahedron]", "Co": "2 Fe at 2.39 Å, 4 Co (2 at 2.39 and 2 at 2.50 Å) and 6 Nb (2 at 2.70 and 4 at 2.86 Å) [icosahedron]"}, "shortest_distances_of_other_pairs_Å": {"Fe–Fe": 3.81}, "lowest_mixture_of_other_formulas": [{"formula": "NbCo", "space_group": "Pm-3m", "share_of_atoms": 0.667, "formation_energy_eV_per_atom": -0.127, "structure_is_from": "the Materials Project"}, {"formula": "FeCo", "space_group": "Pm-3m", "share_of_atoms": 0.333, "formation_energy_eV_per_atom": -0.219, "structure_is_from": "the Materials Project"}], "energy_above_that_mixture_meV_per_atom": 86}, "structure": {"cell": {"a": 4.888, "c": 7.613}, "sites": [["Nb", "4f", "1/3", "2/3", 0.0549], ["Fe", "2a", 0, 0, 0], ["Co", "6h", 0.8298, 0.6596, 0.25]], "relaxed_in": "r²SCAN", "before_relaxation": {"source": "a calculated one from the Materials Project", "space_group": "P6_3/mmc", "cell": {"a": 4.802, "c": 7.681}, "sites": [["Nb", "4f", "1/3", "2/3", 0.0637], ["Fe", "2a", 0, 0, 0], ["Co", "6h", 0.8307, 0.6614, 0.25]]}}, "notes_on_the_results": {"notes": ["In its magnetic order, a distortion strains the crystal by up to 1.0% and shifts atoms by up to 0.02 Å, which is averaged out in the structure that is given."]}, "run_times": {"relaxation_and_ground_state": ["The learned potential PET-OMat, first guess at the structure, which DFT may not use (12 atoms): 9 s on 4 vCPUs (Intel Xeon).", "r²SCAN single point, 15 runs: from 10 s (12 atoms, 320 k-points, light settings) to 2.1 min (12 atoms, 320 k-points, spin-polarised, light settings) on 4 vCPUs, summing to 13 min.", "r²SCAN single point, 2 runs (12 atoms, 320 k-points, spin-polarised, light settings): 21 to 33 s each on 16 vCPUs.", "r²SCAN relaxation (12 atoms, 320 k-points, spin-polarised, 8 steps): 43 s on 4 vCPUs (AMD EPYC 9R45).", "r²SCAN relaxation (24 atoms, 128 k-points, spin-polarised, 6 steps): 28 s on 16 vCPUs (AMD EPYC).", "r²SCAN single point, with its SCF unconverged, 11 runs (spin-polarised, light settings): from 3.0 min to 14 min (both of those: 12 atoms, 320 k-points) on 4 vCPUs, summing to 1.7 h.", "r²SCAN single point, 8 runs (spin-polarised, light settings): from 95 s (12 atoms, 320 k-points) to 8.4 min (24 atoms, 160 k-points) on 16 vCPUs, summing to 27 min.", "r²SCAN single point (12 atoms, 320 k-points, spin-polarised, light settings): 10 min on 4 vCPUs (AMD EPYC 7R43).", "r²SCAN single point, 5 runs (12 atoms, 320 k-points, spin-polarised, light settings): 38 s to 2.1 min each on one H100 GPU, summing to 6.6 min.", "r²SCAN relaxation, with its SCF unconverged (12 atoms, 320 k-points, spin-polarised): 2.6 min on 4 vCPUs (Intel Xeon 6975P-C).", "r²SCAN relaxation (12 atoms, 320 k-points, spin-polarised, 2 steps): 39 s on one H100 GPU.", "r²SCAN single point with band energies (24 atoms, 350 k-points, bands at 148 k-points, spin-polarised): 5 s on one H100 GPU.", "Together these used 16 vCPU-hours and 7.4 min of an H100."]}}